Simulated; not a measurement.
{"formula": "C9H7AgBF4N7", "space_group": "P2_1/m", "property": "band gap", "method": {"name": "HSE06, without phonons or spin–orbit coupling, but for the values that name the coupling", "program": "dft", "known_error": "In our tests on 80 compounds of Cu or Ag, HSE06 missed the measured gap by 0.35 eV on average, and was usually too narrow."}, "notes": ["Coordinates of k are in the reciprocal axes of the conventional cell."], "values": {"band_gap_eV": 3.18, "gap_type": "indirect", "valence_top_at": "zone-boundary point k = (0, 0, 0.5)", "conduction_bottom_at": "zone-boundary point k = (0.5, 0, −0.5)", "least_direct_gap_eV": 3.24, "least_direct_gap_at": "zone-boundary point k = (0.5, 0, −0.5)", "band_gap_with_spin_orbit_eV": 3.16}, "structure": {"cell": {"a": 5.572, "b": 14.155, "c": 7.602, "beta": 92.92}, "sites": [["Ag", "2a", 0, 0, 0], ["B", "2e", 0.0495, 0.25, 0.4301], ["C", "2e", 0.0365, 0.25, 0.9752], ["C", "4f", 0.3313, 0.1717, 0.8508], ["C", "4f", 0.3304, 0.0181, 0.3132], ["C", "4f", 0.3587, 0.5768, 0.2865], ["C", "4f", 0.4673, 0.5608, 0.759], ["N", "2e", 0.4478, 0.25, 0.8111], ["N", "4f", 0.1274, 0.1667, 0.9343], ["N", "4f", 0.3255, 0.0028, 0.8278], ["N", "4f", 0.4339, 0.0875, 0.7999], ["H", "2e", 0.8749, 0.25, 0.0483], ["H", "4f", 0.1907, 0.0529, 0.3819], ["H", "4f", 0.2542, 0.6366, 0.3246], ["H", "4f", 0.4184, 0.6346, 0.7592], ["F", "2e", 0.2371, 0.25, 0.3154], ["F", "2e", 0.8272, 0.25, 0.3342], ["F", "4f", 0.0639, 0.1692, 0.5377]], "relaxed_in": "r²SCAN+rVV10", "starting_structure": "a measured one from the Crystallography Open Database"}, "ground_state": {"method": "r²SCAN+rVV10", "program": "dft", "energy_above_hull_meV_per_atom": 246, "band_gap_eV": 1.95, "magnetic_order": "none"}, "notes_on_the_results": {"notes": ["The gap with spin–orbit coupling is HSE06's, less the 0.02 eV that the coupling takes from the gap in r²SCAN on this structure."]}, "run_times": {"this_property": ["HSE06 single point with band energies (58 atoms, 16 k-points, bands at 4 k-points): 28 s on 32 vCPUs (AMD EPYC).", "r²SCAN single point, 2 runs (58 atoms): 8 s (16 k-points) and 16 s (64 k-points) on 16 vCPUs (AMD EPYC).", "r²SCAN single point with band energies, 2 runs (58 atoms, 16 k-points): 19 s (bands at 55 k-points) and 30 s (bands at 39 k-points) on 16 vCPUs (AMD EPYC).", "r²SCAN+SOC single point with band energies (58 atoms, 16 k-points, with a search for the band edges over many further k-points): 30 s on 16 vCPUs (AMD EPYC).", "Together these used 42 vCPU-minutes.", "Of these, the runs added for a study of the band edges with spin–orbit coupling (methods run: r²SCAN, r²SCAN+SOC) used 27 vCPU-minutes.", "A calculation may also rest on runs that weren't added for it."]}}